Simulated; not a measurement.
{"fragment": "Rh(CH2CHCH2)(CO)2", "formula": "RhC5H5O2", "covered_by": "Rh*, 16 in the cell, or 15.8 a nm²", "face": "RhAl(110)", "about": "Part of a network of reactions for the thermal atomic layer deposition of RhAl on itself. The slab was cut from the crystal at rev-vdW-DF2's lattice (a = 2.990 Å), and is 6.4 Å thick, with its lowest 50% of atoms held and Al and Rh outermost. In rev-vdW-DF2 it had the lowest surface energy of 8 endings of 5 low-index faces that aren't polar, each in its smallest cell, at chemical potentials midway between those of the film's equilibria with its two neighbouring solids. In rev-vdW-DF2's tests of this slab with Cl, CO and an adatom, a finer k-mesh than the energies' moved an energy of adsorption by up to 0.04 eV (2.3%), a wider cell (where the site was the same) by 0.009 eV (0.5%), and more held layers by 0.06 eV (3.7%), where the percentages are of those energies' mean size.", "method": "Plane-wave PAW DFT in our DFT code. rev-vdW-DF2 made the structures and vibrations, from starts that learned potentials proposed, and r²SCAN+rVV10, optB88-vdW and RPBE are single points on those structures. optB88-vdW is close kin to rev-vdW-DF2, so their agreement shows little. RPBE has no dispersion, so it binds large fragments too weakly, to the slab and to each other. A star marks what is adsorbed. Energies are electronic, with no zero-point energy unless they say so. PET-MAD ran with D3 dispersion. The slab is Al32Rh32, with its lowest 32 atoms held, in a cell of 1.01 nm² by 27.5 Å, with a dipole correction. Its k-mesh is 2×2 shifted for structures and 3×3 for energies, which are extrapolated from a Gaussian smearing of 0.2 eV. Each energy had a search for lower electronic states. rev-vdW-DF2's also tested for a magnet, and the other methods have spin only where it found one. In a bond or a structure the slab's atoms are marked (s) and the layer's (l), and z is from the slab's highest atom under the layer alone. Atoms count as bonded within 1.22 times the sum of their covalent radii plus 0.1 Å, and hollows of different stacking aren't told apart. Wavenumbers are with the slab held still, so by the reduced mass the stretch of a bond to one of its atoms is too low, by up to about half where that atom is much the lighter. The layer is held still too, so the stretch of a heavy atom's bond to one of its light atoms can be several times too low. The layer serves as the surface. Its atoms stay near their places in the lowest arrangement found in which all touch the slab, and none of the slab's moves by over about 1.8 Å. Each energy is taken against that layer alone. Whatever the equation names is added to the whole layer. Whether such a layer would form, or last at a process's temperature, isn't tested here.", "the_layer_alone_in_rev-vdW-DF2": {"copies_by_their_bonds": {"Rh to 1 Al and 2 Rh": 6, "Rh to 2 Al and 1 Rh": 6, "Rh to 2 Al and 2 Rh": 4}, "contacts_of_bonding_length_between_copies": {"Rh–Rh": 44}}, "known_errors": ["Against 9 binding energies of H, O and small molecules on Ru, Rh and Ir, derived from measurements, the mean absolute error was 0.33 eV (29% of the mean size) in rev-vdW-DF2, 0.49 (43%) in r²SCAN+rVV10, 0.33 (29%) in optB88-vdW and 0.29 (25%) in RPBE. In rev-vdW-DF2, all of them were too strong. RPBE's error is mostly that of NH₃ and two alkanes, which it binds too weakly or not at all. In rev-vdW-DF2, 7 differences between them of over 0.2 eV (0.61 on average) were 25% off, and 100% had the right sign. So rev-vdW-DF2 missed our pass mark (0.2 eV and 25%, with differences under 50% off and 85% right in sign). Trends between faces are barely tested. No measured case had a halogen, a precursor or a large ligand, or was on Mo or a compound.", "In all 26 whole reactions that were checked against tabulated enthalpies (of metal halides, carbonyls and RuO₄), all four methods put the way from the gaseous precursor to the film too far uphill, by a mean 1.6 to 1.9 eV a molecule (47% to 57% of the mean size). Their spread doesn't show this error, and how it's shared among the steps is unknown.", "That check is of clean faces. Among spectators only two values were checked, water's binding among O on Ru and CO's barrier to burning among O on Rh (with 0.44 of a layer, against the measured 0.5), and the mean absolute error was 0.18 eV (20% of the mean size) in rev-vdW-DF2, 0.33 (37%) in r²SCAN+rVV10, 0.18 (21%) in optB88-vdW and 0.27 (30%) in RPBE. These are too few for a pass.", "A lower arrangement may exist. A fragment that is no step's reactant has seldom had such a start.", "Of 161 random states and tops on covered faces, a search twice as long from another seed found one lower by over 0.1 eV for 29 (18%), by 1.12 eV at most, and only a higher one for 25. It found one for 1 of the 2 that had none.", "In 14 random cases with no spin in the narrower cells, VASP's r²SCAN+rVV10 gave the saddles' heights over their two ends within 0.008 eV of this program's on average (1.0% of their mean size), and 0.04 eV at worst."], "search": "The learned potential PET-MAD relaxed 112 starts, and then 96 changes to the lowest. The starts brought the free molecule down onto the layer, and as that could bond its centre to the surface, 72 more were docked. Another learned potential relaxed the lowest again, with more starts. DFT relaxed 5 of the proposed structures.", "reaction": "Rh(CH2CHCH2)(CO)2(g) → Rh(CH2CHCH2)(CO)2*", "its_energy_eV": {"covered": {"rev-vdW-DF2": -3.73, "r²SCAN+rVV10": -4.23, "optB88-vdW": -3.66, "RPBE": -1.95, "range": "2.28 eV, 67% of their mean size (0.57 eV without RPBE)", "signs": "agree"}, "clean": {"rev-vdW-DF2": -2.96, "r²SCAN+rVV10": -3.33, "optB88-vdW": -2.89, "RPBE": -1.47}}, "rise_from_the_clean_face_eV": {"rev-vdW-DF2": -0.78, "r²SCAN+rVV10": -0.9, "optB88-vdW": -0.77, "RPBE": -0.48, "range": "0.42 eV, 57% of their mean size (0.13 eV without RPBE)", "signs": "agree"}, "in_rev-vdW-DF2": {"bonded": "Rh to 4 Rh; C to 1 Rh; C to 2 Rh", "bonded_on_the_clean_face": "Rh to 1 Al and 2 Rh; C to 1 Rh (×2)", "bonds_to_the_slab_Å": {"Rh1–Rh(l)": [2.61, 2.74, 2.76, 2.87], "C10–Rh(l)": [1.91], "C12–Rh(l)": [2.01, 2.08]}, "own_bonds_Å": {"Rh1–C2": 2.19, "Rh1–C5": 2.16, "C2–C5": 1.41, "Rh1–C7": 2.17, "C5–C7": 1.42, "Rh1–C10": 2.1, "C10–O11": 1.18, "Rh1–C12": 2.18, "C12–O13": 1.2}, "bader_charge_e": -0.27, "bader_charges_e": {"Rh1": 0.35, "C2": -0.11, "C5": -0.05, "C7": -0.1, "C10": 0.83, "O11": -1.09, "C12": 0.67, "O13": -1.07}, "work_function_eV": {"the_layer_alone": 5.35, "with_it": 5.04}, "wavenumbers_cm-1": "47 64 78 91 107 133 155 166 197 217 285 332 352 363 377 390 421 427 478 492 728 744 893 915 935 965 1004 1196 1209 1376 1452 1481 1665 1813 3017 3020 3023 3109 3114", "structure_Å": "Rh1 0.00 0.00 4.06; C2 1.65 0.51 5.42; H3 2.49 1.10 5.05; H4 1.07 0.97 6.22; C5 1.61 -0.88 5.20; H6 2.39 -1.36 4.59; C7 0.42 -1.58 5.49; H8 0.30 -2.62 5.16; H9 -0.20 -1.28 6.34; C10 -1.92 -0.84 4.09; O11 -2.64 -0.95 5.02; C12 -0.27 2.14 3.78; O13 -0.33 2.87 4.74; Rh(l) -1.72 -1.04 2.20; Rh(l) 1.12 1.79 2.28; Rh(l) -1.56 1.67 2.33; Rh(l) 0.94 -0.89 1.80"}, "doubts": ["Some of these results are doubtful; see the notes after them."], "notes_on_the_results": {"doubts": ["On PET-MAD 13 of 112 starts of Rh(CH2CHCH2)(CO)2* broke up, so it may split as it lands. Its state is only the lowest that stayed whole."]}, "run_times": ["a search for a fragment's layers with the learned potential PET-MAD (88 atoms): 1,387 s on 16 vCPUs (AMD EPYC).", "anneals by molecular dynamics, and relaxations with a learned potential, and not DFT (80 atoms): 131 s on one shared H100.", "relaxations with a learned potential, and not DFT, 2 runs (80 to 93 atoms): 2 to 15 s each on one shared H100.", "rev-vdW-DF2 relaxation of a slab in our DFT code, 10 runs (80 to 93 atoms): 55 to 727 s each on 16 vCPUs (AMD EPYC, Intel Xeon).", "rev-vdW-DF2 single point on a slab in our DFT code, with a search for lower electronic states, 4 runs (80 to 93 atoms): 17 to 664 s each on 16 vCPUs (AMD EPYC, Intel Xeon).", "a search for a fragment's poses with the learned potential PET-MAD (93 atoms): 1,495 s on 16 vCPUs (AMD EPYC).", "r²SCAN+rVV10 single point on a slab in our DFT code, with a search for lower electronic states, 2 runs (80 to 93 atoms): 139 to 242 s each on 16 vCPUs (AMD EPYC, Intel Xeon).", "optB88-vdW single point on a slab in our DFT code, with a search for lower electronic states, 2 runs (80 to 93 atoms): 35 to 98 s each on 16 vCPUs (AMD EPYC, Intel Xeon).", "RPBE single point on a slab in our DFT code, with a search for lower electronic states, 2 runs (80 to 93 atoms): 33 to 63 s each on 16 vCPUs (AMD EPYC, Intel Xeon).", "rev-vdW-DF2 force constants of an adsorbate by finite differences in our DFT code, 3 runs (93 atoms): 351 to 1,237 s each on 16 vCPUs (AMD EPYC, Intel Xeon)."]}